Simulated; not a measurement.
{"formula": "Ag2SiS3", "space_group": "Cmc2_1", "property": "infrared spectrum", "method": {"name": "r²SCAN, from the harmonic vibrations at Γ and the Born charges", "program": "dft", "known_error": "In our tests of r²SCAN on 200 measured infrared and Raman lines of 41 crystals, half of the frequencies were within 1.6% and nine in ten within 7%, soft ones worst, but no intensity was compared with a measurement."}, "notes": ["By symmetry, the optical modes are 8A2, seen in Raman spectra alone; and 9A1 + 7B1 + 9B2, seen in both Raman and infrared spectra.", "Only a few kinds of bond are examined in naming a mode's motion, so it may also stretch others.", "The lines are at their harmonic, transverse frequencies. Stability away from Γ wasn't calculated. Intensities are areas, averaged over directions and for a mole of the formula as it's written. A relative one has the largest as 100, and is null where symmetry forbids the line. Brackets give the direction of the field that is absorbed. Only the main shares of the kinetic energy are given.", "The remaining notes are on the crystal's structure and ground state.", "r²SCAN puts Cu's and Ag's filled d levels too high, so such a compound's gap is typically 0.6 to 1.1 eV too narrow, and can close."], "caution": "Some of these results are doubtful; see the notes after them.", "structure": {"cell": {"a": 11.546, "b": 7.055, "c": 6.28}, "sites": [["Ag", "8b", 0.1482, 0.1353, 0], ["Si", "4a", 0, 0.3463, 0.472], ["S", "4a", 0, 0.3707, 0.8288], ["S", "8b", 0.1537, 0.2077, 0.3953]], "relaxed_in": "r²SCAN", "starting_structure": "a calculated one from the Open Quantum Materials Database"}, "values": {"infrared_active_lines": 25, "strongest_line_cm-1": 567, "its_intensity_km_per_mol": 616, "total_intensity_km_per_mol": 2125, "highest_polar_longitudinal_frequency_cm-1": 602, "lines": [{"frequency_cm-1": 24, "symmetry": "A2", "relative_intensity": null, "raman_active": true, "kinetic_energy": "Ag 89%"}, {"frequency_cm-1": 33, "symmetry": "A1 (∥ c)", "relative_intensity": 0, "raman_active": true, "kinetic_energy": "Ag 83%, S 15%"}, {"frequency_cm-1": 40, "symmetry": "A2", "relative_intensity": null, "raman_active": true, "kinetic_energy": "Ag 93%"}, {"frequency_cm-1": 44, "symmetry": "B2 (∥ b)", "relative_intensity": 0, "raman_active": true, "kinetic_energy": "Ag 95%"}, {"frequency_cm-1": 48, "symmetry": "A1 (∥ c)", "relative_intensity": 0, "raman_active": true, "kinetic_energy": "Ag 95%"}, {"frequency_cm-1": 49, "symmetry": "B1 (∥ a)", "relative_intensity": 0, "raman_active": true, "kinetic_energy": "Ag 86%"}, {"frequency_cm-1": 60, "symmetry": "B1 (∥ a)", "relative_intensity": 0, "raman_active": true, "kinetic_energy": "Ag 89%"}, {"frequency_cm-1": 61, "symmetry": "B2 (∥ b)", "relative_intensity": 0, "raman_active": true, "kinetic_energy": "Ag 89%"}, {"frequency_cm-1": 82, "symmetry": "A2", "relative_intensity": null, "raman_active": true, "kinetic_energy": "Ag 91%"}, {"frequency_cm-1": 94, "symmetry": "B1 (∥ a)", "relative_intensity": 8, "raman_active": true, "kinetic_energy": "S 45%, Ag 42%"}, {"frequency_cm-1": 118, "symmetry": "A1 (∥ c)", "relative_intensity": 3, "raman_active": true, "kinetic_energy": "S 39%, Ag 34%, Si 27%"}, {"frequency_cm-1": 139, "symmetry": "B2 (∥ b)", "relative_intensity": 5, "raman_active": true, "kinetic_energy": "S 41%, Ag 39%, Si 20%"}, {"frequency_cm-1": 145, "symmetry": "A2", "relative_intensity": null, "raman_active": true, "kinetic_energy": "S 73%, Si 18%"}, {"frequency_cm-1": 173, "symmetry": "A2", "relative_intensity": null, "raman_active": true, "kinetic_energy": "S 91%"}, {"frequency_cm-1": 181, "symmetry": "B1 (∥ a)", "relative_intensity": 0, "raman_active": true, "kinetic_energy": "S 95%"}, {"frequency_cm-1": 191, "symmetry": "A1 (∥ c)", "relative_intensity": 0, "raman_active": true, "kinetic_energy": "S 61%, Si 23%, Ag 16%"}, {"frequency_cm-1": 225, "symmetry": "B2 (∥ b)", "relative_intensity": 0, "raman_active": true, "kinetic_energy": "S 79%"}, {"frequency_cm-1": 231, "symmetry": "A2", "relative_intensity": null, "raman_active": true, "kinetic_energy": "S 93%"}, {"frequency_cm-1": 231, "symmetry": "B1 (∥ a)", "relative_intensity": 0, "raman_active": true, "kinetic_energy": "S 89%"}, {"frequency_cm-1": 239, "symmetry": "A1 (∥ c)", "relative_intensity": 21, "raman_active": true, "kinetic_energy": "S 77%, Si 17%"}, {"frequency_cm-1": 246, "symmetry": "A2", "relative_intensity": null, "raman_active": true, "kinetic_energy": "S 83%"}, {"frequency_cm-1": 254, "symmetry": "B2 (∥ b)", "relative_intensity": 8, "raman_active": true, "kinetic_energy": "S 89%"}, {"frequency_cm-1": 259, "symmetry": "B1 (∥ a)", "relative_intensity": 5, "raman_active": true, "kinetic_energy": "S 85%"}, {"frequency_cm-1": 276, "symmetry": "A1 (∥ c)", "relative_intensity": 1, "raman_active": true, "kinetic_energy": "S 84%"}, {"frequency_cm-1": 280, "symmetry": "B2 (∥ b)", "relative_intensity": 0, "raman_active": true, "kinetic_energy": "S 78%, Si 22%"}, {"frequency_cm-1": 326, "symmetry": "A1 (∥ c)", "relative_intensity": 15, "raman_active": true, "kinetic_energy": "S 78%, Si 22%"}, {"frequency_cm-1": 373, "symmetry": "B2 (∥ b)", "relative_intensity": 4, "raman_active": true, "kinetic_energy": "S 73%, Si 26%", "motion": "stretches Si–S"}, {"frequency_cm-1": 405, "symmetry": "A1 (∥ c)", "relative_intensity": 72, "raman_active": true, "kinetic_energy": "S 64%, Si 36%", "motion": "stretches Si–S"}, {"frequency_cm-1": 433, "symmetry": "B2 (∥ b)", "relative_intensity": 0, "raman_active": true, "kinetic_energy": "S 60%, Si 39%", "motion": "stretches Si–S"}, {"frequency_cm-1": 485, "symmetry": "B2 (∥ b)", "relative_intensity": 92, "raman_active": true, "kinetic_energy": "Si 61%, S 39%", "motion": "stretches Si–S"}, {"frequency_cm-1": 513, "symmetry": "A1 (∥ c)", "relative_intensity": 6, "raman_active": true, "kinetic_energy": "Si 51%, S 49%", "motion": "stretches Si–S"}, {"frequency_cm-1": 567, "symmetry": "B1 (∥ a)", "relative_intensity": 100, "raman_active": true, "kinetic_energy": "Si 62%, S 38%", "motion": "stretches Si–S"}, {"frequency_cm-1": 570, "symmetry": "A2", "relative_intensity": null, "raman_active": true, "kinetic_energy": "Si 63%, S 37%", "motion": "stretches Si–S"}]}, "ground_state": {"method": "r²SCAN", "program": "dft", "energy_above_hull_meV_per_atom": 12, "magnetic_order": "none"}, "notes_on_the_results": {"notes": ["The second strongest line, at 485 cm⁻¹, is 92% as strong as the strongest, so a small error could make them change places.", "The Born charges, as means over directions and each element's atoms, are 1.08 for Ag, 3.11 for Si and −1.76 for S. A line's dipole needn't follow from the mean Born charges, since their principal values run from −3.37 to −0.78 for S.", "The remaining notes are on the crystal's structure and ground state.", "Another structure of this formula, one from the Materials Project in space group P2_1/c, lies 9 meV per atom below the crystal."]}, "run_times": {"this_property": ["r²SCAN DFPT Γ-point phonons, permittivity and Born charges with their ground state (12 atoms, 72 k-points, further k-points of its own for the field's response): 58 s on 16 vCPUs (AMD EPYC)."]}}